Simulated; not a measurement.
{"formula": "CsAgCaCl4", "space_group": "P2_1/m", "property": "relaxed structure and formation energy", "method": {"name": "r²SCAN+rVV10", "program": "dft"}, "notes": ["A learned potential took the relaxation's first steps, and DFT finished it. No distortion of lower symmetry was looked for, except any that an order of spins or orbitals brings, so the crystal may be unstable against one.", "The hull is built from a list of measured and predicted phases of these elements, in the same method. Most of those were relaxed by a learned potential and then loosely by DFT, which in a few left the potential's cell as it was.", "In our tests the cohesive energies of 22 transition metals missed by 0.4 eV per atom on average, and a compound carries its elements' errors in proportion.", "A label such as Cl1 counts that element's sites, in the structure's order.", "The formation energy is relative to bcc Cs, fcc Ag, fcc Ca and Cl₂ molecules.", "Our list of phases has no other structure of this formula, so none was compared.", "r²SCAN+rVV10 puts Cu's and Ag's filled d levels too high, so such a compound's gap is typically 1 to 2 eV too narrow, and can close."], "values": {"formation_energy_eV_per_atom": -2.037, "energy_above_hull_meV_per_atom": 77, "cohesive_energy_eV_per_atom": 3.67, "band_gap_eV": 3.98, "gap_is_direct": false, "least_direct_gap_eV": 4.03, "density_g_per_cm3": 3.44, "volume_Å3_per_atom": 29.14, "magnetic_order": "none", "dimensions_of_bonding": 3, "is_polar": false, "nearest_neighbours_Å": {"Ag–Cl": 2.52, "Ca–Cl": 2.68, "Cs–Cl": 3.28}, "neighbours": {"Cs": "9 Cl at 3.28 to 3.92 Å and 1 Ag at 3.58 Å", "Ag": "4 Cl (2 at 2.52 and 2 at 2.62 Å) [AgCl₄ tetrahedron, angles 87 to 122°]", "Ca": "6 Cl at 2.68 to 2.84 Å [CaCl₆ trigonal prism]", "Cl1": "1 Ag at 2.52 Å, 1 Ca at 2.68 Å and 1 Cs at 3.28 Å", "Cl2": "1 Ag at 2.52 Å, 1 Ca at 2.84 Å and 4 Cs (2 at 3.66, 1 at 3.78 and 1 at 3.92 Å)", "Cl3": "1 Ag at 2.62 Å, 2 Ca at 2.75 and 2.81 Å and 2 Cs at 3.54 and 3.57 Å"}, "shortest_distances_of_other_pairs_Å": {"Ag–Ca": 3.45}, "lowest_mixture_of_other_formulas": [{"formula": "CsCaCl3", "space_group": "Pm-3m", "share_of_atoms": 0.714, "formation_energy_eV_per_atom": -2.691, "structure_is_from": "the Materials Project"}, {"formula": "AgCl", "space_group": "Fm-3m", "share_of_atoms": 0.286, "formation_energy_eV_per_atom": -0.673, "structure_is_from": "the Materials Project"}], "energy_above_that_mixture_meV_per_atom": 77}, "structure": {"cell": {"a": 6.822, "b": 6.967, "c": 8.64, "beta": 96.64}, "sites": [["Cs", "2e", 0.2031, 0.25, 0.0513], ["Ag", "2e", 0.3612, 0.25, 0.6704], ["Ca", "2e", 0.8243, 0.25, 0.5474], ["Cl", "2e", 0.4571, 0.25, 0.3977], ["Cl", "2e", 0.6842, 0.25, 0.8441], ["Cl", "4f", 0.0881, 0.508, 0.6958]], "relaxed_in": "r²SCAN+rVV10", "before_relaxation": {"source": "a calculated one from the Alexandria database", "space_group": "P2_1/m", "cell": {"a": 7.083, "b": 7.265, "c": 8.775, "beta": 98.25}, "sites": [["Cs", "2e", 0.1947, 0.25, 0.063], ["Ag", "2e", 0.3674, 0.25, 0.6692], ["Ca", "2e", 0.8342, 0.25, 0.5433], ["Cl", "2e", 0.4708, 0.25, 0.4022], ["Cl", "2e", 0.6977, 0.25, 0.8312], ["Cl", "4f", 0.0978, 0.5014, 0.6934]]}}, "notes_on_the_results": {"notes": ["Through its 4 Cl, Ag shares edges with 2 Ca, and corners with 2 Ca. Through its 6 Cl, Ca shares edges with 2 Ag and 2 Ca, and corners with 2 Ag. That count leaves out Cs.", "No moments survive from a start with parallel spins.", "The band gap is indirect, from the zone-boundary point k = (0.5, 0, −0.5) to Γ. The least direct gap lies at Γ. Here k is in the reciprocal axes of the conventional cell."], "on_the_method": {"known_error": "On compounds with a large volume per atom in our tests, it missed measured formation enthalpies by 0.06 eV per atom and volumes by 1.7% on average. Its competing phases and elements may have used any of our builds. Put on one zero, their energies agreed within 0.13 meV per atom in nine of ten, but about one magnetic run in fifty ended in another state."}}, "run_times": {"relaxation_and_ground_state": ["The learned potential PET-MAD, first guess at the structure, which DFT may not use (14 atoms): 15 s on 4 vCPUs (AMD EPYC).", "r²SCAN+rVV10 single point (14 atoms, 24 k-points, spin-polarised): 33 s on 4 vCPUs (Intel Xeon).", "r²SCAN+rVV10 single point (14 atoms, 112 k-points): 11 s on 16 vCPUs (Intel Xeon).", "r²SCAN+rVV10 relaxation (14 atoms, 24 k-points, 5 steps): 9 s on 16 vCPUs (Intel Xeon).", "r²SCAN+rVV10 single point with band energies, 2 runs (14 atoms, 24 k-points): 7 s (bands at 21 k-points) and 15 s (bands at 76 k-points) on 16 vCPUs (Intel Xeon).", "Together these used 14 vCPU-minutes."]}}